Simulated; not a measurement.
{"formula": "Li2MnSnCl6", "space_group": "R3", "property": "Bader charges", "method": {"name": "r²SCAN+U (U = 1.7 eV on Mn), with Bader's analysis of the density", "program": "our DFT code", "known_error": "In our tests on over 100 crystals, our DFT code's and VASP's mean charges of an element differed by 0.01 e in the median, and by about 0.3 e at most, in perchlorates, where our DFT code's match a calculation with all the electrons."}, "notes": ["A Bader charge is not an oxidation state: in a salt it's usually smaller, and in an alloy it also counts how the atoms share the space.", "Our own script averages the atoms' charges, and gives any maximum of the density on a bond between two like atoms of a non-metal or metalloid to those atoms.", "The values leave out spin–orbit coupling.", "The remaining notes are on the crystal's structure and ground state.", "In our tests on five chlorides and bromides, the gap in r²SCAN with a U was up to 1.5 eV too narrow.", "r²SCAN+U can choose the wrong magnetic order, or give one to a crystal that really has none."], "values": {"mean_charges_e": {"Li": 0.92, "Mn": 1.47, "Sn": 1.36, "Cl": -0.78}, "mean_basin_volumes_Å3": {"Li": 3.8, "Mn": 11.7, "Sn": 22.4, "Cl": 30.7}}, "structure": {"cell": {"a": 6.596, "c": 18.017}, "sites": [["Li", "3a", 0, 0, 0], ["Li", "3a", 0, 0, 0.4956], ["Mn", "3a", 0, 0, 0.6922], ["Sn", "3a", 0, 0, 0.199], ["Cl", "9b", 0.0058, 0.341, 0.7604], ["Cl", "9b", 0.0166, 0.6238, 0.2662]], "relaxed_in": "r²SCAN+U (U = 1.7 eV on Mn)", "starting_structure": "a calculated one from the Alexandria database"}, "ground_state": {"method": "r²SCAN+U", "program": "our DFT code", "energy_above_hull_meV_per_atom": 40, "magnetic_order": "antiferromagnetic"}, "run_times": {"this_property": ["Our DFT code, r²SCAN+U single point with Bader charges (20 atoms, 100 k-points, spin-polarised): 1.7 min on 16 vCPUs (Intel Xeon)."]}}